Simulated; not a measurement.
{"formula": "La6Sb2AsSe3", "space_group": "C2/m", "property": "electric field gradients and quadrupole couplings", "method": {"name": "r²SCAN+rVV10", "program": "dft", "known_error": "In our tests on 74 crystals, 83 quadrupole couplings of various elements lay typically 10% from the measured ones, and within 25% four times in five, though small ones can be far off."}, "notes": ["The gradients are for atoms at rest. Vzz is the tensor's principal value of largest size. A coupling is the size of eQVzz/h, for the isotope's tabulated quadrupole moment Q (Stone, IAEA, INDC(NDS)-0833, 2021). A site's number counts its element's sites in the structure's order.", "Spin–orbit coupling is left out, which can move the gradients at and beside Sb. In our tests it moved some heavy elements' by next to nothing, and Bi's in Bi₂Se₃ by over half."], "caution": "Some of these results are doubtful; see the notes after them.", "structure": {"cell": {"a": 19.239, "b": 4.427, "c": 8.832, "beta": 102.88}, "sites": [["La", "4i", 0.1631, 0, 0.0746], ["La", "4i", 0.1637, 0, 0.5899], ["La", "4i", 0.4973, 0, 0.2399], ["Sb", "4i", 0.3336, 0, 0.6663], ["As", "2a", 0, 0, 0], ["Se", "2c", 0, 0, 0.5], ["Se", "4i", 0.3318, 0, 0.1653]], "relaxed_in": "r²SCAN+rVV10", "starting_structure": "a calculated one from the Alexandria database"}, "values": {"sites": {"La1": {"Vzz_1e21_V_per_m2": 1.52, "asymmetry": 0.68, "isotope": "139La", "quadrupole_coupling_size_MHz": 7.56, "highest_NQR_line_MHz": 1.54}, "La2": {"Vzz_1e21_V_per_m2": 0.87, "asymmetry": 0.39, "isotope": "139La", "quadrupole_coupling_size_MHz": 4.36, "highest_NQR_line_MHz": 0.92}, "La3": {"Vzz_1e21_V_per_m2": -1.57, "asymmetry": 0.7, "isotope": "139La", "quadrupole_coupling_size_MHz": 7.82, "highest_NQR_line_MHz": 1.59}, "Sb": {"Vzz_1e21_V_per_m2": 1.52, "asymmetry": 0.1, "isotope": "121Sb", "quadrupole_coupling_size_MHz": 20.0, "highest_NQR_line_MHz": 5.99}, "As": {"Vzz_1e21_V_per_m2": 1.3, "asymmetry": 0.25, "Vzz_axis": "at 57° to its shortest bond (to La)", "isotope": "75As", "quadrupole_coupling_size_MHz": 9.78, "highest_NQR_line_MHz": 4.94}, "Se1": {"Vzz_1e21_V_per_m2": -3.13, "asymmetry": 0.14}, "Se2": {"Vzz_1e21_V_per_m2": -1.94, "asymmetry": 0.54}}}, "ground_state": {"method": "r²SCAN+rVV10", "program": "dft", "energy_above_hull_meV_per_atom": 15, "magnetic_order": "none"}, "notes_on_the_results": {"notes": ["At As, a coarser mesh of k-points changes the gradient by 5%.", "By Löwdin's projections, As's p orbital along the axis of Vzz holds 1.31 electrons, and the two across it 1.32 each on average. These counts move charge from anions to cations, so they compare only between sites with like neighbours, and to about 0.03 electron. In our tests an imbalance of under 0.2 electron followed the gradient poorly.", "At La1, La2, La3, Sb, Se1 and Se2, a coarser mesh of k-points may change the gradient by up to a quarter, or by 0.04 × 10²¹ V/m² where it is small."]}, "run_times": {"this_property": ["r²SCAN+rVV10 single point with electric field gradients, 2 runs (12 atoms): 22 s (288 k-points) and 39 s (600 k-points) on 16 vCPUs (AMD EPYC).", "r²SCAN+rVV10 single point (12 atoms, 288 k-points): 33 s on 16 vCPUs (AMD EPYC).", "Together these used 25 vCPU-minutes."]}}